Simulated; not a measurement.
{"compound": "Zr(C8H13O3)4", "formula": "C32H52O12Zr", "g_per_mol": 720.0, "ligands_with_charges_guessed_from_their_bond_lengths": {"C8H13O3": "CC([O-])=CC(=O)OC(C)(C)C, bound by 2 O"}, "crystal": "The start is a measured structure (at 293 K, Urs et al., 2003, doi:10.1107/S1600536803002046; COD 2201852). As it's used here, it's in I4_1/a and is made of molecules, with 2 C32H52O12Zr in a primitive cell.", "method": "Plane-wave PAW DFT in VASP 6.6.1, at 520 eV, without spin–orbit coupling. rev-vdW-DF2 relaxed the crystal, with its cell and in its starting symmetry unless a mode at Γ proved clearly unstable, and the free molecule. r²SCAN-D4, r²SCAN+rVV10 and, in all but the dearest crystals, PBE0-D4 are single points on those structures. The compound is taken to stay this crystal and to evaporate whole: melting, other crystal forms, the loss of a ligand and decomposition weren't calculated, so a value doesn't show that it can be sublimed. Each molecule is in a cube that keeps it over 9 Å from its images, with a dipole correction. The crystal's k-mesh is 2×2×2 for its energies, in a primitive cell of 10.7×14.0×14.0 Å, and repeats over at least 10.5 Å for its relaxation. PBE0's exact exchange is cut off at 7 Å in both phases. No larger or smaller molecule was tried in the vapour. Every method shares rev-vdW-DF2's harmonic vibrations. The crystal has no thermal expansion or disorder, which overstates the entropy of sublimation and the pressure. The gas is ideal, with one conformer and any mirror image. Above its melting point the real pressure is the liquid's, which is lower. The vibrations come from finite differences, of 0.007 Å in the gas and 0.015 Å in the crystal, in a cell of 194 atoms at one k-point, with Phonopy and no dipole–dipole correction. Imaginary modes count as real, and none as under 8 cm⁻¹. By our own approximation, each group that can turn has a weak further spring, so that its entropy tends to a free rotor's and doesn't grow without limit.", "known_errors": ["In a check against measurements, rev-vdW-DF2 met our marks for enthalpies and temperatures, but missed our mark for changes between like compounds. They're mostly halides, carbonyls, cyclopentadienyls and β-diketonates, with no amide or alkoxide. Some vibrations, single points and gases' shapes were redone after its first scores.", "On 69 measured crystals the enthalpy's mean error was 13% in rev-vdW-DF2, 13% in r²SCAN-D4, 19% in r²SCAN+rVV10 and 11% in PBE0-D4, with biases of +8%, +3%, +17% and +3%. Part of that is the measurements', as two of one compound differ by 13% on average, in the 39 that have several. In rev-vdW-DF2 the change between 92 like pairs was off by 14 kJ/mol (81% of its mean size), with the right sign in 40 of the 53 changes of 10 kJ/mol or more.", "On 29, the kelvins at which a measured pressure is reached were off by 8%, 12%, 8% and 12%, in that order of methods, and the pressures by a mean 1.0, 1.6, 1.0 and 1.7 powers of ten. For the 16 metal-organics, hypothetical packings included, log10 of the calculated pressure over the measured one averaged +1.2, +1.9, +0.1 and +2.4, and 9 M(acac)3's entropies of sublimation were 12 to 20% too high, which r²SCAN+rVV10's high enthalpies offset.", "Hypothetical packings were off by 24% in 25 enthalpies and 15% in 6 temperatures, in rev-vdW-DF2. The worst temperature, ZrBr4's, was off by -44%.", "A second DFT program, our DFT code, repeated 44 early crystals' static energies on the same structures. It differed by a mean 1.5% in r²SCAN+rVV10, but was always lower in rev-vdW-DF2: by 4 to 7% for compounds with carbon, and by up to 18% for halides.", "In small crystals, 680 eV (six tested) or finer grids (five) moved the static energies by 0.6% at most. Another 3 Å on the least vacuum and the mesh's least repeat (eleven) moved them by up to 0.3%, or 2% in SbI3. A larger cell for the vibrations moved six crystals' entropies by up to 1.6%, and their lowest optical modes by up to 7%, but in 39 whose first cell had forces of over 0.04 eV/Å it moved the entropy by up to 6%, and in 17 of those a low mode by 10 to 58%. ", "For a random 30 early molecules of over 35 atoms, a longer search of the gas's shapes, from another seed, gained at most 0.6 kJ/mol (0.3% of the static energy). "], "spin": {"net_unpaired_electrons": "0", "about": "No other spin of the crystal's own molecule was calculated."}, "sublimation": [{"change": "Zr(C8H13O3)4, crystal → Zr(C8H13O3)4, gas", "static_energy_kJ_per_mol": {"rev-vdW-DF2": 198.4, "r²SCAN-D4": 176.1, "r²SCAN+rVV10": 207.5, "PBE0-D4": 166.9, "range": "40.6 kJ/mol, 22% of their mean size"}, "enthalpy_at_298_K_kJ_per_mol": {"rev-vdW-DF2": 194.3, "r²SCAN-D4": 172.0, "r²SCAN+rVV10": 203.3, "PBE0-D4": 162.8, "range": "40.5 kJ/mol, 22% of their mean size"}, "entropy_at_298_K_and_1_bar_J_per_mol_K": 321, "zero_point_change_kJ_per_mol": -5.2}], "vapour_pressure_over_the_crystal": {"°C": [25, 200, 250, 300], "log10_Pa": {"r²SCAN-D4": [-8.4, 2.7, 4.5, 5.9], "r²SCAN+rVV10": [-13.9, -0.8, 1.3, 3.1], "PBE0-D4": [-6.8, 3.7, 5.4, 6.7]}, "K_at_which_it_is_133_Pa_(1_Torr)": {"rev-vdW-DF2": 520, "r²SCAN-D4": 459, "r²SCAN+rVV10": 545, "PBE0-D4": 435, "range": "110 K, 22% of their mean size"}}, "parts_of_the_first_static_energy_kJ_per_mol": {"parting_the_rigid_molecules_in_rev-vdW-DF2": 203.1, "their_relaxing_in_the_gas_in_rev-vdW-DF2": -4.6, "the_D4_term_of_r²SCAN-D4": 117.7, "the_D4_term_of_PBE0-D4": 184.4}, "in_rev-vdW-DF2": {"mean_bonds_Å": {"measured": {"Zr–O": 2.19}, "relaxed_crystal": {"Zr–O": 2.205}, "gas": {"Zr–O": 2.201}}, "crystal": {"density_g_per_cm3": 1.337, "short_contacts_between_molecules_Å": {"O···H": 2.56, "C···H": 2.88, "H···H": 2.31}, "lowest_optical_modes_at_Γ_cm-1": "25 31 31 32 34 34 42 42 45 47 47 51", "space_group": "I4_1/a", "hall_symbol": "I 4bw -1bw", "cell_Å_and_degrees": [18.299, 18.299, 10.68, 90.0, 90.0, 90.0], "fractional_sites": "Zr 0.0000 0.5000 0.2500; O 0.0943 0.6209 0.5781; O 0.5575 0.0446 0.9225; O 0.9297 0.5867 0.3087; C 0.0459 0.5997 0.4900; C 0.9828 0.6452 0.4851; C 0.9278 0.6348 0.3981; C 0.8595 0.6804 0.4045; C 0.6434 0.0039 0.1536; C 0.7103 0.0764 0.9859; C 0.6990 0.1262 0.2039; C 0.6628 0.0794 0.1032; H 0.9778 0.6885 0.5546; H 0.8653 0.7268 0.4692; H 0.8449 0.7003 0.3104; H 0.3140 0.1456 0.9369; H 0.6166 0.9702 0.0819; H 0.6938 0.9762 0.1842; H 0.6070 0.0085 0.2355; H 0.7657 0.0581 0.0118; H 0.7148 0.1316 0.9452; H 0.6877 0.0394 0.9149; H 0.6628 0.1318 0.2857; H 0.7506 0.1008 0.2342; H 0.7113 0.1811 0.1669"}, "gas": {"Zr(C8H13O3)4": {"search": "The learned potential OrbMol-v2 relaxed 40 shaken starts, with any groups turned, and no other isomer tried. DFT relaxed the shape that it has in the crystal's start, and the potential's lowest. The first ended lower, by 0.5 kJ/mol.", "ligand_atoms_at_bonding_distance": "Zr has 8 O", "dipole_D": 0.0, "symmetry_within_0.3_Å": {"symmetry_number": 2}, "lowest_modes_cm-1": "9 10 10 19 26 31 31 34 39 49 50 56", "structure_Å": "Zr 0.000 0.000 0.000; O 3.586 -0.476 -2.670; O 3.484 -0.283 2.828; O -3.830 -2.354 0.011; O -3.239 3.114 -0.170; O 1.831 -0.561 -1.233; O 1.852 0.166 1.315; O -1.986 -1.068 0.321; O -1.697 1.464 -0.404; O 0.839 1.882 -0.519; O 0.396 -2.015 0.547; O -0.631 -0.468 -1.975; O -0.604 0.601 1.947; C 2.656 0.123 -1.890; C 2.483 -0.675 2.005; C -2.769 -1.661 -0.463; C -2.371 2.214 0.348; C 2.744 1.544 -1.896; C 2.267 -2.083 2.008; C -2.674 -1.676 -1.884; C -2.337 2.215 1.772; C 1.856 2.335 -1.189; C 1.264 -2.670 1.259; C -1.635 -1.056 -2.554; C -1.485 1.391 2.484; C 2.018 3.831 -1.153; C 1.106 -4.166 1.223; C -1.600 -1.023 -4.058; C -1.524 1.359 3.989; C 4.046 -2.557 -1.434; C 2.362 -2.522 -3.340; C 4.802 -2.133 -3.792; C 4.429 1.646 1.623; C 2.694 1.979 3.453; C 4.973 1.083 4.011; C -4.448 -1.060 2.015; C -2.941 -3.101 2.198; C -5.339 -3.351 1.498; C -4.028 1.971 -2.204; C -2.115 3.644 -2.311; C -4.435 4.401 -1.717; C 3.669 -1.953 -2.785; C 3.873 1.143 2.954; C -4.112 -2.445 1.465; C -3.430 3.255 -1.634; H 3.546 2.003 -2.471; H 2.927 -2.699 2.616; H -3.455 -2.187 -2.443; H -3.017 2.883 2.298; H 2.881 4.172 -1.739; H 1.102 4.309 -1.535; H 2.136 4.155 -0.106; H 1.850 -4.681 1.845; H 0.093 -4.437 1.562; H 1.199 -4.513 0.181; H -2.458 -1.539 -4.508; H -0.666 -1.486 -4.414; H -1.586 0.026 -4.395; H -2.273 2.047 4.402; H -0.529 1.615 4.387; H -1.748 0.332 4.321; H 3.245 -2.432 -0.695; H 4.246 -3.633 -1.560; H 4.962 -2.082 -1.048; H 2.514 -3.583 -3.594; H 2.080 -1.988 -4.261; H 1.542 -2.441 -2.617; H 5.729 -1.677 -3.415; H 4.982 -3.204 -3.964; H 4.544 -1.661 -4.751; H 3.654 1.690 0.850; H 4.847 2.656 1.764; H 5.240 0.986 1.276; H 2.264 1.521 4.358; H 3.056 2.985 3.719; H 1.908 2.070 2.694; H 5.797 0.438 3.673; H 5.368 2.092 4.196; H 4.579 0.681 4.956; H -3.578 -0.393 1.993; H -4.794 -1.157 3.056; H -5.259 -0.604 1.426; H -2.672 -4.049 1.706; H -3.249 -3.329 3.231; H -2.059 -2.450 2.223; H -6.165 -2.903 0.926; H -5.670 -3.495 2.537; H -5.106 -4.334 1.064; H -3.321 1.134 -2.148; H -4.299 2.134 -3.259; H -4.943 1.700 -1.654; H -1.673 4.515 -1.803; H -2.322 3.928 -3.356; H -1.392 2.821 -2.300; H -5.361 4.141 -1.184; H -4.680 4.607 -2.769; H -4.017 5.314 -1.268"}}}, "doubts": ["Some of these results are doubtful; see the notes after them."], "notes_on_the_results": {"doubts": ["Free Zr(C8H13O3)4 has 3 modes under 15 cm⁻¹ in size. Unless it's only a group's turning, such a mode swings too far in the harmonic model, and each may overstate the pressure two to four times."]}, "run_times": ["r²SCAN single point on a molecule, to choose its spin, in VASP (97 atoms): 126 s on 32 vCPUs (AMD EPYC).", "rev-vdW-DF2 relaxation of a crystal and its cell in VASP (194 atoms): 1,284 s on 16 vCPUs (AMD EPYC).", "rev-vdW-DF2 force constants of a crystal by finite differences in VASP, 3 runs (194 atoms): 3,947 to 4,324 s each on 16 vCPUs (AMD EPYC, Intel Xeon).", "phonons and free energies from the force constants, in Phonopy (194 atoms): 9 s on 4 vCPUs (AMD EPYC).", "single points on a crystal, up to r²SCAN+rVV10, in VASP (194 atoms): 2,248 s on 16 vCPUs (AMD EPYC).", "single points on a crystal, up to PBE0, in VASP (194 atoms): 24,414 s on 32 vCPUs (AMD EPYC).", "rev-vdW-DF2 single point on a molecule in its crystal's shape, in VASP (97 atoms): 215 s on 32 vCPUs (Intel Xeon).", "a search of a molecule's shapes, with the learned potential OrbMol-v2 (97 atoms): 581 s on 8 vCPUs (Intel Xeon).", "rev-vdW-DF2 relaxation of a molecule in VASP, 2 runs (97 atoms): 3,432 to 5,385 s each on 32 vCPUs (AMD EPYC).", "rev-vdW-DF2 force constants of a molecule by finite differences in VASP, 9 runs (97 atoms): 1,660 to 2,335 s each on 32 vCPUs (AMD EPYC, Intel Xeon).", "single points on a molecule, up to r²SCAN+rVV10, in VASP (97 atoms): 680 s on 32 vCPUs (AMD EPYC).", "single points on a molecule, up to PBE0, in VASP (97 atoms): 2,123 s on 32 vCPUs (AMD EPYC)."]}